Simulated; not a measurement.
{"formula": "Zr2Zn2Al", "space_group": "P4/mbm", "property": "orbital make-up of the electronic states", "method": {"name": "r²SCAN, with Löwdin's projections of the states", "program": "our DFT code", "known_error": "In our tests on 61 crystals, our DFT code and VASP agreed within 0.05 eV on a centre and 1 point on a share nine times in ten, but another choice of orbitals often changes a share by 10 to 60% of itself, and typically moves a centre by 0.1 eV, or by 0.3 for an early metal's d and 0.7 for a metal's p."}, "notes": ["Our DFT code projects the states on free atoms' orbitals, made orthogonal by Löwdin's method, and our own script averages over energy, so counts and shares are approximate.", "A shell's centre is the mean energy of the middle 80% of its filled states, over all its element's atoms, and its marks are the means around their 10% and 90% points. Its count includes its share of the bonds, so a formally empty shell has one too.", "In our tests against measurement (in arXiv:1505.05245 and arXiv:2007.11150), r²SCAN put the d states of Zn and Cd 1.6 to 3.2 eV too high.", "Energies are from the Fermi level, and states are counted down to −17 eV. A shell may have gaps between its marks, so its centre is a mean and needn't be a level. Weight in a distant band can pull a mark far out, and the centre too.", "Densities of states are of both spins, and are converged to about 5%, except beside narrow peaks and in dips. Those at the Fermi level are averaged over about 0.1 eV, so beside a steep edge they take in its tail.", "The rest of the states lies in shells that aren't named, such as most elements' outer s, or in no orbital, as between the atoms. Most metals' empty p shells aren't projected on, so their neighbours' counts and shares take in part of that weight."], "caution": "The crystal's structure or ground state is in some doubt; see the notes after the results.", "values": {"filled_shells": {"Zr 4d": {"electrons_per_atom": 3.3, "centre_eV": -1.82, "lower_mark_eV": -5.4, "upper_mark_eV": -0.4}, "Zn 3d": {"electrons_per_atom": 9.9, "centre_eV": -7.54, "lower_mark_eV": -7.9, "upper_mark_eV": -7.2}, "Al 3p": {"electrons_per_atom": 2.9, "centre_eV": -2.76, "lower_mark_eV": -6.3, "upper_mark_eV": -0.9}}, "states_at_the_fermi_level_per_eV_per_atom": 0.56, "mean_states_per_eV_per_atom_in_ranges_from_the_fermi_level": {"−1.5 to 0 eV": 0.72, "−0.3 to 0 eV": 0.47, "0 to 0.3 eV": 0.68, "0 to 1.5 eV": 0.65}, "shares_at_the_fermi_level_percent": {"Zr 4d": 73, "Al 3p": 7, "Zn 3d": 1, "the rest": 18}, "states_at_the_fermi_level_per_eV_per_atom_of_its_element": {"Zr 4d": 1.03, "Zn 3d": 0.019, "Al 3p": 0.2}}, "structure": {"cell": {"a": 6.609, "c": 4.143}, "sites": [["Zr", "4g", 0.1696, 0.6696, 0], ["Zn", "4h", 0.3691, 0.8691, 0.5], ["Al", "2b", 0, 0, 0.5]], "relaxed_in": "r²SCAN", "starting_structure": "a calculated one from the Alexandria database"}, "ground_state": {"method": "r²SCAN", "program": "our DFT code", "energy_above_hull_meV_per_atom": 41, "magnetic_order": "none"}, "notes_on_the_results": {"notes": ["Within 1.5 eV of the Fermi level the density of states, per eV and atom and averaged over about 0.1 eV, is highest (1.16) at −1.15 eV. It stays above half of that from −1.73 to −0.73 eV, which reaches beyond those 1.5 eV. Within 1.5 eV of the Fermi level it is lowest (0.28) at −0.50 eV.", "The remaining notes are on the crystal's structure and ground state.", "Another structure of this formula, one from Alexandria in space group Cmmm, lies 21 meV per atom below the crystal."]}, "run_times": {"this_property": ["Our DFT code, r²SCAN single point with density of states (10 atoms, 324 k-points, 1,600-point k-mesh for the density of states): 28 s on 16 vCPUs (Intel Xeon)."]}}